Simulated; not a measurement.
{"formula": "Sr(SCN)2", "space_group": "C2/c", "property": "point defect", "of": {"defect": "S vacancy"}, "method": {"name": "DD-RSH-CAM supercell at one k-point, with the atoms held where r²SCAN left them after a search in PBEsol, and corrected for its size", "program": "VASP 6.6.1, with our DFT code for the band gap and the permittivities, and pydefect 0.10.1 for the correction", "known_error": "Seven anion vacancies' levels were 0.2 eV from measured ones on average."}, "notes": ["Charges from +2 to 0 were calculated, in a supercell of 56 atoms whose images lie 10.5 Å apart. There, at one mean-value k-point, away from Γ, VASP relaxed four defect structures with PBEsol, and then, with r²SCAN, the best at each charge that the defect held. A relaxation stops, often at its first step in the second functional, once it is predicted to gain under 4 meV more in the first or 8 meV in the second, and that gain is counted. One that runs out of steps may have up to 50 meV left. The size correction (after Kumagai and Oba) uses a static permittivity of 5.4 to 6.9 by axis.", "The remaining notes are on the crystal's structure and ground state.", "The gap in r²SCAN is typically 20 to 30% too narrow, by our tests."], "caution": "Some of these results are doubtful; see the notes after them.", "structure": {"cell": {"a": 10.012, "b": 6.613, "c": 8.127, "beta": 90.42}, "sites": [["Sr", "4e", 0, 0.095, 0.25], ["C", "8f", 0.1182, 0.3594, 0.8957], ["N", "8f", 0.0592, 0.2187, 0.9467], ["S", "8f", 0.2012, 0.4502, 0.3228]], "relaxed_in": "r²SCAN", "starting_structure": "a measured one from the Crystallography Open Database"}, "values": {"host_band_gap_eV": 6.52, "stable_charges": [0], "further_charges_may_be_stable": true, "transition_levels": []}, "ground_state": {"method": "r²SCAN", "program": "our DFT code", "energy_above_hull_meV_per_atom": 144, "magnetic_order": "none"}, "notes_on_the_results": {"notes": ["VASP then ran DD-RSH-CAM on one of the defect's structures and on the perfect cell, with the atoms held. Those are the states that were stable in r²SCAN or might become so, and the hybrid hasn't tested any other charge. The valence-band top is the perfect cell's highest level, moved by r²SCAN's step from its k-point to the true top, and the gap of 6.5 eV is DD-RSH-CAM's by our DFT code. DD-RSH-CAM's share of exact exchange falls from 100% at short range to 31% at long range, which is the inverse of the crystal's electronic permittivity, and is half way between at 0.4 Å.", "The defect is neutral at every Fermi level, with no level found in the gap. No positive state was found to be stable in the gap. No negative state was found to be stable in the gap.", "Counting from the valence-band top, the study from r²SCAN's energies, in HSE06's gap of 5.0 eV, has no level in the gap.", "At a charge of 0, its nearest C (at first 1.62 Å away) moves about 0.1 Å inwards.", "At a charge of 0, DD-RSH-CAM leaves a force of 0.7 eV/Å, net of any in the perfect cell, on an atom, so that state might gain up to some tenths of an eV by relaxing.", "No run was made at a negative charge, since the search stops where PBEsol shows no level of the defect's own for more electrons, so such a state isn't ruled out.", "The study in r²SCAN has these doubts, which the hybrid hasn't tested. With the Fermi level at the conduction-band bottom, N on S's site and a distant vacancy of N together cost 2.7 eV less, so there this vacancy may turn into such a pair."]}, "run_times": {"this_property": ["Our DFT code, r²SCAN DFPT permittivity and Born charges with their ground state (14 atoms, 45 k-points, further k-points of its own for the field's response): 9 s on 16 vCPUs (AMD EPYC).", "Our DFT code, RPA@r²SCAN dielectric matrix at one q-point with its ground state (14 atoms, 3 k-points, 1,122 empty bands, 150 eV screening cutoff): 28 s on 16 vCPUs (AMD EPYC).", "Our DFT code, DD-RSH-CAM single point (14 atoms, 24 k-points): 42 s on 16 vCPUs (AMD EPYC).", "Our DFT code, DD-RSH-CAM's screened stand-in single point with band energies (14 atoms, 24 k-points, bands at 8 k-points): 1.9 min on 16 vCPUs (AMD EPYC).", "Our DFT code, r²SCAN single point (14 atoms, 45 k-points): 9 s on 4 vCPUs (AMD EPYC).", "Our DFT code, HSE06 single point with band energies (14 atoms, 24 k-points, bands at 8 k-points): 95 s on 16 vCPUs (AMD EPYC).", "Our DFT code, r²SCAN single point with band energies (14 atoms, 75 k-points, bands at 4 k-points): 10 s on 4 vCPUs (AMD EPYC).", "Our DFT code, r²SCAN DFPT Γ-point phonons, permittivity and Born charges with their ground state (14 atoms, 45 k-points, further k-points of its own for the field's response): 19 s on 16 vCPUs (AMD EPYC).", "pydefect, finite-size charge corrections, 3 runs: 3 to 4 s each on 4 vCPUs (AMD EPYC), summing to 10 s.", "Its runs, timed or not, include those on the perfect crystal, and the semilocal search for the defect's structures."]}}